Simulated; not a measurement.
{"material": "amorphous Zr₅₆Ti₄₄ oxide", "nominal_atomic_percent": {"O": 66.67, "Ti": 14.67, "Zr": 18.67}, "how_its_cells_were_made": "The learned potential PET-MAD-S 1.6 cooled 6 melts of about 102 atoms (starting temperature 3600 to 3900 K) at 79 to 86 K/ps, with its pressure corrected to DFT's, to 45% of their starting temperature, and then to 300 K in a few ps. VASP, in r²SCAN+rVV10 without spin, then relaxed each glass's atoms and volume at 0 K. Springs kept the hot anions from pairing. So fast a quench leaves more disorder than a real glass has, and the composition may really crystallise or unmix.", "cell": "Number 5 of 6. One cell's values scatter about the glass's.", "atoms_in_the_cell": {"O": 68, "Ti": 15, "Zr": 19}, "structure": {"method": "A learned potential's quench, last relaxed in r²SCAN+rVV10 by our DFT code.", "cubic_cell_side_angstrom": 10.67, "positions_angstrom": {"O": [[9.88, 10.59, 4.51], [5.68, 0.24, 0.2], [1.65, 7.45, 0.18], [2.01, 8.25, 5.52], [7.72, 9.39, 0.37], [0.5, 2.67, 3.44], [7.96, 0.73, 1.99], [3.14, 3.75, 3.96], [7.25, 1.16, 6.66], [4.47, 5.14, 9.61], [1.66, 0.42, 10.16], [10.4, 10.27, 1.87], [7.76, 1.86, 10.27], [2.71, 1.91, 1.55], [8.03, 5.5, 0.26], [10.23, 4.36, 1.56], [3.94, 7.53, 1.78], [10.51, 9.51, 9.98], [10.07, 1.94, 0.84], [6.07, 6.01, 8.09], [4.84, 5.13, 1.52], [2.33, 5.88, 9.01], [8.23, 9.36, 6.41], [4.25, 9.56, 5.34], [6.25, 7.94, 6.03], [0.17, 3.64, 9.58], [9.55, 2.4, 6.2], [5.84, 9.81, 7.83], [5.34, 1.67, 2.78], [0.08, 6.62, 3.99], [3.38, 9.75, 0.66], [2.42, 4.58, 1.22], [8.52, 0.18, 8.67], [4.53, 1.35, 8.66], [6.35, 3.23, 8.57], [0.26, 4.57, 5.46], [9.84, 7.78, 1.59], [5.77, 6.56, 3.78], [8.29, 6.31, 6.43], [8.84, 4.16, 8.36], [1.87, 2.53, 6.33], [8.32, 8.13, 4.09], [1.61, 8.82, 2.84], [4.97, 5.32, 6.05], [5.01, 7.9, 9.94], [4.06, 7.54, 7.41], [6.44, 0.25, 4.56], [4.8, 9.63, 2.86], [7.66, 7.92, 8.81], [8.51, 2.74, 3.8], [2.96, 6.35, 4.15], [5.69, 3.97, 3.63], [4.66, 1.77, 5.67], [7.13, 3.86, 6.0], [3.9, 3.62, 7.59], [2.77, 0.88, 4.07], [2.03, 8.71, 8.45], [9.95, 6.96, 9.31], [2.77, 2.77, 9.78], [2.47, 5.4, 6.53], [5.01, 2.64, 0.38], [7.33, 3.43, 1.47], [2.59, 0.13, 7.29], [6.77, 7.33, 1.39], [8.16, 5.48, 3.6], [10.53, 9.52, 7.31], [0.2, 1.34, 8.02], [0.38, 6.86, 7.09]], "Ti": [[7.35, 6.89, 4.87], [6.65, 1.73, 1.23], [1.12, 7.18, 9.02], [3.89, 5.59, 7.62], [3.53, 1.85, 7.04], [3.06, 8.97, 6.76], [1.03, 10.44, 8.48], [2.0, 2.45, 4.49], [5.84, 7.84, 8.32], [6.46, 9.74, 6.07], [4.55, 3.39, 9.34], [4.61, 0.35, 4.02], [7.25, 4.64, 7.57], [1.23, 6.26, 5.55], [4.51, 5.3, 4.41]], "Zr": [[9.21, 7.8, 7.48], [6.77, 5.4, 2.06], [6.76, 2.43, 4.74], [6.68, 1.07, 8.59], [9.33, 0.44, 6.69], [8.94, 3.72, 10.58], [4.09, 3.37, 2.15], [1.37, 9.36, 0.8], [8.52, 7.51, 0.12], [9.71, 1.25, 3.01], [10.17, 8.57, 3.34], [0.03, 3.36, 7.36], [3.35, 6.18, 0.37], [9.96, 4.61, 3.57], [9.08, 0.14, 0.05], [1.22, 3.07, 0.53], [3.33, 8.24, 3.62], [3.64, 0.94, 10.61], [5.49, 8.92, 0.97]]}}, "density": {"method": "The volume that VASP's r²SCAN+rVV10 gave after the learned potential's quench.", "known_error": "It was 4% from the measured density (root mean square) in 45 oxide glasses and dense films.", "g_per_cm3": 4.84}, "thermal_conductivity": {"method": "Calculated by the harmonic theory of Allen and Feldman, in r²SCAN+rVV10 without spin, by our plane-wave PAW DFT code. That relaxed the cell's atoms again at its volume, to 0.003 eV/Å, and found its force constants by perturbation theory, at 500 eV and Γ. They were interpolated to 4×4×4 wavevectors, with the long-ranged forces of the Born charges. A mode's diffusivity sums its couplings to the others by the heat flux, and we gave that sum's delta function a Gaussian's standard deviation of 1.2 meV, which is four spacings of the lower half of the modes. The modes have Bose–Einstein statistics, and the structure is frozen at every temperature. Anharmonicity, the long free paths of sound waves, any electrons' heat and a film's interfaces are left out.", "known_error": "It usually reads low, and it failed its check on films. For about 55 bulk oxide glasses at room temperature, it gave a median 0.8 of the measured value, and 0.65 to 1.1 for eight in ten. About a quarter of those were measured as diffusivities, which we multiplied by our own heat capacities. For 19 oxide and nitride films the median was 0.8 too, but that range was 0.5 to 1.6, and it predicted the changes between one laboratory's films no better than assuming none. In–Zn and In–Ga–Zn oxides read 0.45 to 0.75, and no oxide of Hf or Zr could be checked. Other temperatures are nearly unchecked, and the cold values can be much lower still, as Si₃N₄'s was at 100 K.", "at_300_k_w_per_m_k": 1.08, "along_x_y_and_z_at_300_k_w_per_m_k": [1.11, 1.09, 1.06], "by_temperature_w_per_m_k": {"100 K": 0.486, "150 K": 0.715, "200 K": 0.882, "250 K": 1.0, "300 K": 1.08, "400 K": 1.19, "500 K": 1.25, "600 K": 1.28}}, "dielectric_response": {"method": "Perturbation theory in r²SCAN+rVV10 by our DFT code, on a shifted 2×2×2 mesh, with the ions' part from the harmonic modes at Γ. One soft mode can dominate that part in a cell.", "known_error": "These weren't themselves checked against measurements. In 356 oxide cells both constants were a median 2% above those of a method in VASP, whose static constant erred by about 25% against measured oxides. That one was 1.6 to 1.8 times too high for five of nine films with much La or Zr, and only 0.4 to 0.6 of the four highest measured constants, those of Nb₂O₅, SrTa₂O₆, LaLuO₃ and a bismuth borate.", "electronic_dielectric_constant": 5.09, "static_dielectric_constant": 27.7, "mean_born_charges_e": {"O": -2.62, "Ti": 5.11, "Zr": 5.34}}, "run_times": ["r²SCAN+rVV10 relaxation, perturbation theory with a field and Allen–Feldman sums in our DFT code (102 atoms): 514 s on 16 vCPUs (AMD EPYC)."]}